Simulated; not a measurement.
{"formula": "NiTeO4", "space_group": "P2_1/c", "property": "band gap and magnetic moments under pressure", "method": {"name": "r²SCAN+U (U = 2.4 eV on Ni), from cells of slightly less and more volume with the shape and atoms relaxed, at 0 K", "program": "dft", "known_error": "In our tests of r²SCAN on nine mostly stiff crystals without moments, the gap's dE/d ln V was on average 1.0 eV from the measured one and its dE/dP 7 meV per GPa, though a soft crystal's error per GPa can be many times that, and those tests say nothing of a magnet's slopes."}, "notes": ["The slopes leave out spin–orbit coupling, which can change them.", "The remaining notes are on the crystal's structure and ground state.", "In our tests on oxides of divalent Mn or Ni, the gap in r²SCAN with a U was mostly too narrow, by up to 1.8 eV.", "r²SCAN+U can choose the wrong magnetic order, or give one to a crystal that really has none."], "values": {"gap_slope_with_pressure_meV_per_GPa": 20.5, "gap_slope_with_log_volume_eV": -3.25, "least_direct_gap_slope_with_log_volume_eV": -3.13, "log_moment_slope_with_log_volume": 0.04, "hydrostatic_bulk_modulus_GPa": 159}, "structure": {"cell": {"a": 5.547, "b": 4.662, "c": 5.568, "beta": 113.33}, "sites": [["Ni", "2a", 0, 0, 0], ["Te", "2d", 0.5, 0, 0.5], ["O", "4e", 0.1748, 0.1823, 0.3617], ["O", "4e", 0.3518, 0.7187, 0.6706]], "relaxed_in": "r²SCAN+U (U = 2.4 eV on Ni)", "starting_structure": "a calculated one from the Materials Project"}, "ground_state": {"method": "r²SCAN+U", "program": "dft", "energy_above_hull_meV_per_atom": 0, "band_gap_eV": 1.77, "band_gap_with_spin_orbit_eV": 1.77, "magnetic_order": "antiferromagnetic"}, "notes_on_the_results": {"notes": ["With 2% less and more volume (steps of 0.02 in ln V), and the shape and atoms relaxed, in the same magnetic order, the pressure changes by +3.29 and −3.05 GPa, which is a bulk modulus of 159 GPa. Each 1% of volume changes a by 0.34%, b by 0.50% and c by 0.20%, and the angles too.", "The r²SCAN+U gap changes by +67 meV when squeezed and by −63 meV when stretched, so dE/d ln V is −3.25 eV and dE/dP is 20.5 meV per GPa.", "The least direct gap changes by +65 meV when squeezed and by −61 meV when stretched, so its dE/d ln V is −3.13 eV and its dE/dP is 19.8 meV per GPa.", "The integral of the spin density's size, which is 0.33 μB per atom, changes by −0.08% when squeezed and by +0.07% when stretched, so d ln m/d ln V is 0.04."]}, "run_times": {"this_property": ["r²SCAN+U relaxation in a fixed cell, 9 runs (24 atoms, 150 k-points, spin-polarised): from 28 s (2 steps) to 62 s (3 steps) on 16 vCPUs (AMD EPYC), summing to 6.3 min.", "r²SCAN+U single point with band energies, 3 runs (24 atoms, 150 k-points, spin-polarised): from 28 s to 36 s (both of those: bands at 44 k-points) on 16 vCPUs (AMD EPYC), summing to 92 s.", "Together these used 2.1 vCPU-hours."]}}